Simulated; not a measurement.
{"series": "HCOOH* → HCO* + OH* on Ir(211)", "what_changes": "the layer that covers the face", "about": "These values are gathered from the members' own records, and the series may have further members that aren't given here. A pair of members is compared in the methods that have both. The methods disagree on it if two put it in opposite orders, each by more than any stated margin, and it's otherwise too close to tell if one is within that margin. Signs are counted likewise. A percentage is null where the mean size is within the margin. Agreement between methods doesn't show that they're right.", "quantities": [{"quantity": "the top above the free molecule, in eV", "methods_and_checks": ["Plane-wave PAW DFT. rev-vdW-DF2 made the structures and vibrations, from starts that learned potentials proposed, and r²SCAN+rVV10, optB88-vdW and RPBE are single points on those structures. optB88-vdW is close kin to rev-vdW-DF2, so their agreement shows little. RPBE has no dispersion, so it binds large fragments too weakly, to the slab and to each other. A star marks what is adsorbed. Energies are electronic, with no zero-point energy unless they say so. PET-MAD ran with D3 dispersion. A covered cell keeps its whole layer, and no barrier to getting through that is counted. Against 15 barriers of small molecules on Ru, Rh, Ir and NiAl, derived from measurements (three are those of functionals that match molecular beams, one of them RPBE), the mean absolute error was 0.41 eV (46% of the mean size) in rev-vdW-DF2, 0.50 (55%) in r²SCAN+rVV10, 0.35 (39%) in optB88-vdW and 0.16 (18%) in RPBE. On average rev-vdW-DF2 put the 7 from the gas 0.56 eV (77%) too low, the 5 splittings on the surface 0.29 eV (31%) too low and the 3 recombinations 0.28 eV (22%) too high. In rev-vdW-DF2, 29 differences between them of over 0.2 eV (0.87 on average) were 58% off, and 86% had the right sign. So rev-vdW-DF2 missed our pass mark (0.2 eV and 25%, with differences under 50% off and 85% right in sign). RPBE met it. Trends between faces are barely tested. No measured case had a halogen, a precursor or a large ligand, or was on Mo or a silicide. That check is of clean faces. Among spectators only two values were checked, water's binding among O on Ru and CO's barrier to burning among O on Rh (with 0.44 of a layer, against the measured 0.5), and the mean absolute error was 0.18 eV (20% of the mean size) in rev-vdW-DF2, 0.33 (37%) in r²SCAN+rVV10, 0.18 (21%) in optB88-vdW and 0.27 (30%) in RPBE. These are too few for a pass."], "members": [{"member": "none", "rev-vdW-DF2": -0.63, "r²SCAN+rVV10": -0.89, "optB88-vdW": -0.65, "RPBE": 0.23}, {"member": "(Cp)*, 3 in the cell, or 1.6 a nm² (Cp is cyclopentadienyl, C5H5)", "note": "Its own record lists doubts.", "rev-vdW-DF2": -0.64, "r²SCAN+rVV10": -0.89, "optB88-vdW": -0.67, "RPBE": 0.31}, {"member": "(EtCp)*, 3 in the cell, or 1.6 a nm² (EtCp is ethylcyclopentadienyl, C7H9)", "note": "Its own record lists doubts.", "rev-vdW-DF2": -0.53, "r²SCAN+rVV10": -0.85, "optB88-vdW": -0.57, "RPBE": 0.56}, {"member": "(MeCp)*, 3 in the cell, or 1.6 a nm² (MeCp is methylcyclopentadienyl, C6H7)", "note": "Its own record lists doubts.", "rev-vdW-DF2": -0.63, "r²SCAN+rVV10": -0.9, "optB88-vdW": -0.67, "RPBE": 0.22}, {"member": "acac*, 3 in the cell, or 1.6 a nm² (acac is acetylacetonate, C5H7O2)", "note": "Its own record lists doubts. ", "r²SCAN+rVV10": -0.56, "optB88-vdW": -0.38, "RPBE": 0.56}, {"member": "hfac*, 3 in the cell, or 1.6 a nm² (hfac is hexafluoroacetylacetonate, C5HO2F6)", "note": "Its own record lists doubts.", "rev-vdW-DF2": -0.49, "r²SCAN+rVV10": -0.76, "optB88-vdW": -0.48, "RPBE": 0.59}, {"member": "CH2CHCH2*, 2 in the cell, or 1.8 a nm²", "note": "Its own record lists doubts.", "rev-vdW-DF2": -0.59, "r²SCAN+rVV10": -0.8, "optB88-vdW": -0.64, "RPBE": 0.38}, {"member": "CO*, 10 in the cell, or 9.1 a nm²", "rev-vdW-DF2": 0.61, "r²SCAN+rVV10": 0.39, "optB88-vdW": 0.54, "RPBE": 2.04}, {"member": "F*, 14 in the cell, or 12.8 a nm²", "note": "Its own record lists doubts. ", "rev-vdW-DF2": 0.66, "r²SCAN+rVV10": 0.13, "optB88-vdW": 0.7, "RPBE": 2.39}]}]}